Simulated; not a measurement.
{"material": "CaAuGa", "space_group": "Pnma (62)", "method": "Plane-wave PAW DFT in our DFT code, on a perfect, fully ordered crystal, which may really be disordered, or stable only at another pressure or temperature. The main method, r²SCAN, relaxed it at 0 K within its space group, and searched its primitive cell for a lower electronic or magnetic state. Its Fermi surface is in r²SCAN, PBEsol, LAK (the meta-GGA of Lebeda, Aschebrock and Kümmel), HSE06 and r²SCAN with spin–orbit coupling, all from that structure and any moments, with no further search. Spin–orbit coupling is left out unless it's named. The interpolated bands were cut into sheets at a row of energies, for a thermal mean at 295 K, and Chambers's formula was summed over the electrons' semiclassical orbits on them, without magnetic breakdown. Except in any section on phonons, the scattering isn't calculated. Every state is assumed to have either the same mean free path λ or the same relaxation time, whose size then cancels from the weak-field Hall coefficient. In r²SCAN, PBEsol, LAK, HSE06 and r²SCAN with spin–orbit coupling the sheets are the program's coarser ones, since the run with the usual ones failed. The Hall tensors for assumed scattering in r²SCAN, PBEsol, LAK, HSE06 and r²SCAN with spin–orbit coupling, at 295 K, and any bands' parts of them, come instead from further runs, in which our own code summed the weak-field limit of Chambers's formula over the sheets' triangles, with no orbits. Those sheets were cut at the usual accuracy, though in PBEsol, LAK and HSE06 without the program's optional refinement.", "definitions": "The Hall tensor R is that of E = (R B) × J, and is negative for electrons. Its mean is a third of its trace. The Hall density is 1/|eR|, from that mean, and counts the carriers only for a single round pocket. ρλ is the resistivity times an equal path, and its mean is that of the mean conductivity. The Hall mobility is the size of the mean R over the mean resistivity, so in an anisotropic metal it mixes directions. It's left out where the anisotropy is extreme, or puts it above the mobility for every choice of axes. The ballistic conductance is per area of the named plane. x lies along a, y in the plane of a and b, and z at right angles to both.", "tests": "Our tests, as shares of a Hall tensor's largest component (or of 0.5e-10 m³/C, if that is more), for assumed scattering: in the main method, finer meshes and sheets moved about 4,000 metals' tensors at 0 K by a median 0.3%, about one in 100 by over 10%, and the worst by 56%. Our own sum over the triangles stands in for the orbits where the usual sheets failed, where ρλ differs over tenfold between directions, or where the tensors at 0 and 295 K lie very far apart. In PBEsol, VASP with BoltzTraP2 repeated 131 cells of up to 8 atoms within a median 2.5% for equal paths and 5% for equal times, though a tenth were over about 20% off, and the worst 73%. The finer settings moved the mean transverse magnetoresistance at 100 T nm by a median 0.3% of itself and up to 20%, where it's over 0.001%. HSE06's k-mesh is twice as coarse as the others', and neither it nor the phonons' meshes were tested.", "lab_check": "Our Hall coefficients missed their lab check, which was fixed beforehand for equal paths. In 15 nonmagnetic compounds at room temperature, two of them silicides and none an aluminide, the main method's differed from the measured ones by a median 59%, with one sign wrong, and 5 of 14 elements' signs were wrong too. For equal times the compounds' differed by 57%, with no sign wrong. With the phonons' own scattering they differed by 39%, with no sign wrong, in the 14 that gave a value. Most of the measurements are of films or were read off figures, and three doubtful ones were left out. Other studies of three of our worst misses, which we looked for only afterwards, differ from those used by up to tenfold and lie nearer to ours, so these figures may overstate our errors up to twofold.", "series": ["Crystals in Pnma with 4 Au, 4 Ca and 4 X in the primitive cell: Hall coefficients"], "doubts": ["Some of these results are doubtful; see the notes after them."], "with_the_phonons'_scattering": "Its phonons weren't calculated, so its stability is unchecked too.", "Hall_coefficient_at_295_K_for_assumed_scattering_1e-10_m3_C": {"r²SCAN": {"equal_mean_free_paths": {"field along a": 0.403, "field along b": -3.82, "field along c": -3.9, "mean": -2.44}, "equal_relaxation_times": {"field along a": 4.44, "field along b": -2.66, "field along c": 0.795, "mean": 0.86}}, "PBEsol": {"equal_mean_free_paths": {"field along a": 0.458, "field along b": -4.73, "field along c": -2.93, "mean": -2.4}, "equal_relaxation_times": {"field along a": 3.92, "field along b": -3.54, "field along c": 0.537, "mean": 0.304}}, "LAK": {"equal_mean_free_paths": {"field along a": 0.483, "field along b": -3.69, "field along c": -4.27, "mean": -2.49}, "equal_relaxation_times": {"field along a": 4.84, "field along b": -2.1, "field along c": 0.936, "mean": 1.23}}, "HSE06": {"equal_mean_free_paths": {"field along a": 0.041, "field along b": -3.77, "field along c": -4.44, "mean": -2.72}, "equal_relaxation_times": {"field along a": 3.43, "field along b": -2.33, "field along c": 0.134, "mean": 0.41}}, "r²SCAN with spin–orbit coupling": {"equal_mean_free_paths": {"field along a": 1.5, "field along b": -2.61, "field along c": -4.08, "mean": -1.73}, "equal_relaxation_times": {"field along a": 4.56, "field along b": -3.52, "field along c": 0.125, "mean": 0.389}}}, "its_mean_for_equal_paths": {"sign": "All 5 methods with a value have it negative, though they share that assumption.", "range_across_methods_1e-10_m3_C": 0.99, "as_percent_of_their_mean_size": 42.0, "equal_times_give_the_opposite_sign_in": ["r²SCAN", "PBEsol", "LAK", "HSE06", "r²SCAN with spin–orbit coupling"]}, "by_band_in_r²SCAN_for_equal_paths": {"about": "The bands near the Fermi level, upwards in energy, but for those with next to no part. Two that a screw axis sticks together on a face of the zone count as one.", "bands": [{"percent_of_the_conductivity": 0.4, "part_of_the_mean_Hall_coefficient_1e-10_m3_C": 0.3}, {"percent_of_the_conductivity": 46.9, "part_of_the_mean_Hall_coefficient_1e-10_m3_C": 3.19}, {"percent_of_the_conductivity": 52.7, "part_of_the_mean_Hall_coefficient_1e-10_m3_C": -5.92}, {"percent_of_the_conductivity": 0.0, "part_of_the_mean_Hall_coefficient_1e-10_m3_C": -0.02}]}, "magnetoresistance": {"about": "The rise of the resistivity in a field, in % and to no finer than 0.001, for equal paths. It depends only on the field times the path. A mean is over fields and currents along x, y and z. These values have no lab check.", "transverse_mean": {"r²SCAN": {"100 T nm": 2.7, "1000 T nm": 51.0}, "PBEsol": {"100 T nm": 3.0, "1000 T nm": 54.0}, "LAK": {"100 T nm": 2.6, "1000 T nm": 48.0}, "HSE06": {"100 T nm": 2.6, "1000 T nm": 48.0}, "r²SCAN with spin–orbit coupling": {"100 T nm": 2.6, "1000 T nm": 50.0}}, "longitudinal_mean": {"r²SCAN": {"100 T nm": 1.2, "1000 T nm": 22.0}, "PBEsol": {"100 T nm": 1.3, "1000 T nm": 23.0}, "LAK": {"100 T nm": 1.2, "1000 T nm": 21.0}, "HSE06": {"100 T nm": 1.2, "1000 T nm": 21.0}, "r²SCAN with spin–orbit coupling": {"100 T nm": 0.9, "1000 T nm": 17.0}}, "in_r²SCAN_at_100_T_nm": {"field along x": {"current along x": 1.7, "current along y": 1.6, "current along z": 5.5}, "field along y": {"current along x": 2.1, "current along y": 0.65, "current along z": 2.8}, "field along z": {"current along x": 2.9, "current along y": 1.5, "current along z": 1.3}}}, "Fermi_surface": {"r²SCAN": {"rho_lambda_1e-16_ohm_m2": {"along a": 28.8, "along b": 16.3, "along c": 15.6, "mean": 18.7}, "mean_speed_1e5_m_s": 6.34, "ballistic_conductance_1e15_S_m2": {"(001)": 0.423, "(100)": 0.303, "(010)": 0.43, "(110)": 0.394, "(101)": 0.389, "(011)": 0.45, "(111)": 0.416}}, "PBEsol": {"rho_lambda_1e-16_ohm_m2": {"along a": 26.4, "along b": 16.1, "along c": 15.7, "mean": 18.3}, "mean_speed_1e5_m_s": 5.87, "ballistic_conductance_1e15_S_m2": {"(001)": 0.426, "(100)": 0.322, "(010)": 0.437, "(110)": 0.405, "(101)": 0.398, "(011)": 0.453, "(111)": 0.422}}, "LAK": {"rho_lambda_1e-16_ohm_m2": {"along a": 30.1, "along b": 16.2, "along c": 15.7, "mean": 18.9}, "mean_speed_1e5_m_s": 6.57, "ballistic_conductance_1e15_S_m2": {"(001)": 0.419, "(100)": 0.294, "(010)": 0.429, "(110)": 0.39, "(101)": 0.383, "(011)": 0.449, "(111)": 0.414}}, "HSE06": {"rho_lambda_1e-16_ohm_m2": {"along a": 29.6, "along b": 16.4, "along c": 15.3, "mean": 18.7}, "mean_speed_1e5_m_s": 7.57, "ballistic_conductance_1e15_S_m2": {"(001)": 0.43, "(100)": 0.299, "(010)": 0.426, "(110)": 0.39, "(101)": 0.39, "(011)": 0.45, "(111)": 0.415}}, "r²SCAN with spin–orbit coupling": {"rho_lambda_1e-16_ohm_m2": {"along a": 30.2, "along b": 16.4, "along c": 18.5, "mean": 20.3}, "mean_speed_1e5_m_s": 5.63, "ballistic_conductance_1e15_S_m2": {"(001)": 0.366, "(100)": 0.278, "(010)": 0.412, "(110)": 0.382, "(101)": 0.348, "(011)": 0.422, "(111)": 0.395}}}, "at_0_K": {"Hall_coefficient_1e-10_m3_C": {"r²SCAN": {"equal_mean_free_paths": {"field along a": 0.113, "field along b": -5.41, "field along c": -4.57, "mean": -3.29}, "equal_relaxation_times": {"field along a": 4.4, "field along b": -3.39, "field along c": 0.714, "mean": 0.576}}}, "largest_change_of_a_component_with_finer_meshes_and_sheets_in_r²SCAN": {"equal_mean_free_paths": {"1e-10_m3_C": 0.013, "percent_of_the_largest_component": 0.2}, "equal_relaxation_times": {"1e-10_m3_C": 0.009, "percent_of_the_largest_component": 0.2}}}, "copper_calculated_likewise": {"Hall_coefficient_at_295_K_1e-10_m3_C": {"with_the_phonons'_scattering": {"r²SCAN": -0.399, "PBEsol": -0.389, "RPBE": -0.477}, "equal_mean_free_paths": {"r²SCAN": -0.357, "PBEsol": -0.358, "LAK": -0.35, "HSE06": -0.375}, "equal_relaxation_times": {"r²SCAN": -0.452, "PBEsol": -0.453, "LAK": -0.444, "HSE06": -0.472}}, "transverse_magnetoresistance_at_100_T_nm_percent": {"r²SCAN": 0.027, "PBEsol": 0.027, "LAK": 0.027, "HSE06": 0.028}}, "structure_in_r²SCAN": {"conventional_cell": {"lengths_A": [7.2962, 4.5455, 7.6707], "angles_deg": [90.0, 90.0, 90.0]}, "primitive_vectors_A": [[7.2962, 0.0, 0.0], [0.0, 4.5455, 0.0], [0.0, 0.0, 7.6707]], "fractional_sites": [["Ca", 0.0062, 0.25, 0.1998], ["Ca", 0.4938, 0.75, 0.6998], ["Ca", 0.9938, 0.75, 0.8002], ["Ca", 0.5062, 0.25, 0.3002], ["Au", 0.2952, 0.25, 0.9071], ["Au", 0.2048, 0.75, 0.4071], ["Au", 0.7048, 0.75, 0.0929], ["Au", 0.7952, 0.25, 0.5929], ["Ga", 0.1808, 0.25, 0.5799], ["Ga", 0.3192, 0.75, 0.0799], ["Ga", 0.8192, 0.75, 0.4201], ["Ga", 0.6808, 0.25, 0.9201]]}, "notes_on_the_results": {"doubts": ["In HSE06 the program warned of a possible lower state, with a gap or unpaired spins, though true metals can get that warning too. None was searched for.", "The mean Hall coefficient's sign depends on the scattering: r²SCAN's for equal paths is the opposite of that for equal times, and so may be wrong."]}, "run_times": ["r²SCAN relaxation of the crystal, with a search for lower electronic states, in our DFT code (12 atoms): 512 s on 32 vCPUs (Intel Xeon).", "r²SCAN Fermi sheets at 295 K, with their orbits in a magnetic field, in our DFT code, in which at least one calculation stopped for want of memory: 187 s on 16 vCPUs (Intel Xeon).", "r²SCAN Fermi sheets at 295 K, with their orbits in a magnetic field, in our DFT code (12 atoms): 322 s on 16 vCPUs (Intel Xeon).", "r²SCAN Fermi sheets at 0 K, with their orbits in a magnetic field, in our DFT code, 2 runs (12 atoms): 104 to 145 s each on 16 vCPUs (Intel Xeon).", "PBEsol Fermi sheets at 295 K, with their orbits in a magnetic field, in our DFT code, in which at least one calculation stopped for want of memory: 97 s on 16 vCPUs (AMD EPYC).", "PBEsol Fermi sheets at 295 K, with their orbits in a magnetic field, in our DFT code (12 atoms): 211 s on 16 vCPUs (Intel Xeon).", "LAK Fermi sheets at 295 K, with their orbits in a magnetic field, in our DFT code, in which at least one calculation stopped for want of memory: 109 s on 16 vCPUs (AMD EPYC).", "LAK Fermi sheets at 295 K, with their orbits in a magnetic field, in our DFT code (12 atoms): 107 s on 16 vCPUs (Intel Xeon).", "HSE06 Fermi sheets at 295 K, with their orbits in a magnetic field, in our DFT code, in which at least one calculation stopped for want of memory: 338 s on 16 vCPUs (Intel Xeon).", "HSE06 Fermi sheets at 295 K, with their orbits in a magnetic field, in our DFT code (12 atoms): 176 s on 16 vCPUs (Intel Xeon).", "r²SCAN with spin–orbit coupling Fermi sheets at 295 K, with their orbits in a magnetic field, in our DFT code, in which at least one calculation stopped for want of memory: 220 s on 16 vCPUs (AMD EPYC).", "r²SCAN with spin–orbit coupling Fermi sheets at 295 K, with their orbits in a magnetic field, in our DFT code (12 atoms): 189 s on 16 vCPUs (Intel Xeon).", "r²SCAN Fermi sheets at 295 K, for the sum over their triangles, in our DFT code (12 atoms): 634 s on 16 vCPUs (AMD EPYC).", "PBEsol Fermi sheets at 295 K, for the sum over their triangles, in our DFT code (12 atoms): 78 s on 16 vCPUs (AMD EPYC).", "LAK Fermi sheets at 295 K, for the sum over their triangles, in our DFT code (12 atoms): 108 s on 16 vCPUs (AMD EPYC).", "HSE06 Fermi sheets at 295 K, for the sum over their triangles, in our DFT code (12 atoms): 380 s on 16 vCPUs (Intel Xeon).", "r²SCAN with spin–orbit coupling Fermi sheets at 295 K, for the sum over their triangles, in our DFT code, 2 runs (12 atoms): 434 to 1,875 s each on 16 vCPUs (Intel Xeon)."]}